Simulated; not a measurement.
{"material": "amorphous Si₈₅P₁₅ oxide", "nominal_atomic_percent": {"O": 67.48, "P": 4.88, "Si": 27.64}, "how_its_cells_were_made": "The learned potential PET-MAD-S 1.6 cooled 6 melts of about 100 atoms (starting temperature 4200 to 4500 K) at 92 to 99 K/ps, with its pressure corrected to DFT's, to 45% of their starting temperature, and then to 300 K in a few ps. VASP, in r²SCAN+rVV10 without spin, then relaxed each glass's atoms and volume at 0 K. Springs kept the hot anions from pairing. So fast a quench leaves more disorder than a real glass has, and the composition may really crystallise or unmix.", "cells": 6, "density": {"method": "The volume that VASP's r²SCAN+rVV10 gave after the learned potential's quench.", "known_error": "It was 4% from the measured density (root mean square) in 45 oxide glasses and dense films.", "caution": "Some of these results are doubtful; see the notes after them.", "g_per_cm3": 2.27, "notes_on_the_results": {"caution": ["In cell 5, 15% of the volume lies over 2.2 Å from any atom, where another cell of this glass has 4%. Such holes can put the density, the conductivity and the dielectric constants far under a dense film's."]}}, "thermal_conductivity": {"method": "Calculated by the harmonic theory of Allen and Feldman, in r²SCAN+rVV10 without spin, by our plane-wave PAW DFT code. That relaxed each cell's atoms again at its volume, to 0.003 eV/Å, and found its force constants by perturbation theory, at 500 eV and Γ. They were interpolated to 4×4×4 wavevectors, with the long-ranged forces of the Born charges. A mode's diffusivity sums its couplings to the others by the heat flux, and we gave that sum's delta function a Gaussian's standard deviation of 1.5 to 1.6 meV, which is four spacings of the lower half of the modes. The modes have Bose–Einstein statistics, and the structure is frozen at every temperature. Anharmonicity, the long free paths of sound waves, any electrons' heat and a film's interfaces are left out.", "known_error": "It usually reads low, and it failed its check on films. For about 55 bulk oxide glasses at room temperature, it gave a median 0.8 of the measured value, and 0.65 to 1.1 for eight in ten. About a quarter of those were measured as diffusivities, which we multiplied by our own heat capacities. For 19 oxide and nitride films the median was 0.8 too, but that range was 0.5 to 1.6, and it predicted the changes between one laboratory's films no better than assuming none. In–Zn and In–Ga–Zn oxides read 0.45 to 0.75, and no oxide of Hf or Zr could be checked. Other temperatures are nearly unchecked, and the cold values can be much lower still, as Si₃N₄'s was at 100 K.", "numerical_tests": "In tests on three to fourteen oxide cells each, other k-points, a higher cutoff or HSE06 moved the value at 300 K by under 2%. Twice the atoms moved Al₂O₃'s by 2%, and SiO₂'s by −1 ± 8%. VASP's force constants, with our own sum, agreed within 3% in two cells.", "at_300_k_w_per_m_k": 0.896, "its_standard_error_over_the_cells": 0.05, "by_cell_at_300_k_w_per_m_k": {"1": 0.994, "2": 0.817, "3": 0.928, "4": 1.06, "5": 0.711, "6": 0.863}, "thermal_diffusivity_at_300_k_mm2_per_s": 0.539, "by_temperature_w_per_m_k": {"100 K": 0.444, "150 K": 0.617, "200 K": 0.739, "250 K": 0.829, "300 K": 0.896, "400 K": 0.99, "500 K": 1.05, "600 K": 1.09}}, "minimum_thermal_conductivity": {"method": "Cahill and Pohl's formula, for comparison, with the speeds of sound from Voigt's averages of VASP's r²SCAN+rVV10 elastic constants. For those a learned potential proposed how the ions follow a strain.", "known_error": "For about 75 oxides and nitrides, the value at 300 K was a median 1.0 times the measured one, and 0.7 to 1.6 for eight in ten. Such cells' Young's moduli average about a fifth under the measured ones, so the speeds are probably a tenth low.", "longitudinal_and_transverse_speeds_km_per_s": [5.62, 3.44], "at_300_k_w_per_m_k": 1.0, "at_high_temperature_w_per_m_k": 1.2}, "thermodynamics": {"method": "Our harmonic sums over the same r²SCAN+rVV10 modes of our DFT code, at constant volume.", "known_error": "They weren't checked against measurements. They leave out anharmonicity, expansion, the glass transition and the configurational entropy.", "heat_capacity_j_per_g_k": {"100 K": 0.26, "150 K": 0.408, "200 K": 0.533, "250 K": 0.64, "300 K": 0.73, "400 K": 0.869, "500 K": 0.965, "600 K": 1.03}, "vibrational_entropy_at_300_k_j_per_k_and_mole_of_atoms": 14.1, "zero_point_energy_mev_per_atom": 106.0}, "vibrations": {"method": "Our sums over the same harmonic r²SCAN+rVV10 modes and Allen–Feldman diffusivities of our DFT code, with the cells pooled. A participation ratio is 1 where all atoms share a mode's energy equally.", "known_error": "They weren't checked against measurements. In four cells of various glasses, VASP's wavenumbers agreed within about 5 cm⁻¹ (root mean square). So small a cell describes the lowest band poorly, and overstates a localised mode's participation ratio.", "columns": ["per cent of the modes", "their mean diffusivity in mm²/s", "per cent of the conductivity at 300 K", "their mean participation ratio at Γ", "per cent of the infrared intensity at Γ, by the Born charges of every cell"], "by_wavenumber_per_cm": {"0 to 100": [6.4, 0.901, 18.2, 0.46, 0.1], "100 to 200": [11.1, 0.808, 27.1, 0.5, 0.2], "200 to 300": [11.0, 0.649, 20.2, 0.49, 0.6], "300 to 400": [12.8, 0.478, 15.3, 0.48, 3.4], "400 to 500": [12.2, 0.314, 8.4, 0.45, 11.9], "500 to 600": [5.9, 0.268, 2.9, 0.39, 2.8], "600 to 700": [4.8, 0.36, 2.6, 0.39, 2.7], "700 to 800": [6.4, 0.336, 2.5, 0.31, 3.6], "800 to 900": [6.9, 0.178, 1.2, 0.24, 4.8], "900 to 1000": [3.0, 0.068, 0.1, 0.09, 12.2], "1000 to 1100": [7.9, 0.164, 0.7, 0.2, 40.5], "1100 to 1200": [7.3, 0.258, 0.7, 0.25, 11.9], "1200 to 1300": [3.2, 0.224, 0.2, 0.12, 3.7], "1300 to 1400": [1.2, 0.034, 0.0, 0.03, 1.6]}}, "dielectric_response": {"method": "Perturbation theory in r²SCAN+rVV10 by our DFT code, on a shifted 2×2×2 mesh, with the ions' part from the harmonic modes at Γ. One soft mode can dominate that part in a cell, so these are medians over every cell.", "known_error": "These weren't themselves checked against measurements. In 356 oxide cells both constants were a median 2% above those of a method in VASP, whose static constant erred by about 25% against measured oxides. That one was 1.6 to 1.8 times too high for five of nine films with much La or Zr, and only 0.4 to 0.6 of the four highest measured constants, those of Nb₂O₅, SrTa₂O₆, LaLuO₃ and a bismuth borate.", "electronic_dielectric_constant": 2.19, "static_dielectric_constant": 4.05, "mean_born_charges_e": {"O": -1.58, "P": 3.4, "Si": 3.26}}, "run_times": ["r²SCAN+rVV10 relaxation, perturbation theory with a field and Allen–Feldman sums in our DFT code, 6 runs (98 to 102 atoms): 385 to 711 s each on 16 vCPUs (AMD EPYC)."]}